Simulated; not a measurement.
{"formula": "Nb4GeC2Sb", "space_group": "P-6m2", "property": "plasma frequency and Fermi velocity", "method": {"name": "r²SCAN", "program": "The DFT code and BoltzTraP2 26.3.1", "known_error": "In our tests on 28 metals, its plasma frequencies missed the measured ones by 13% in the median and were mostly too high, most of all in the magnets Fe and FeSn, at 1.7 and 2.6 times the measured."}, "notes": ["BoltzTraP2 interpolated the bands from 176 irreducible k-points. The sums over the Fermi surface are at 300 K, without spin–orbit coupling. The plasma frequency is Drude's, unscreened. All electrons are taken to have one mean free path λ, which isn't calculated. Correlations that make electrons heavier are left out."], "structure": {"cell": {"a": 3.318, "c": 12.705}, "sites": [["Nb", "2g", 0, 0, 0.3289], ["Nb", "2h", "1/3", "2/3", 0.1514], ["Ge", "1a", 0, 0, 0], ["C", "2i", "2/3", "1/3", 0.2415], ["Sb", "1d", "1/3", "2/3", 0.5]], "relaxed_in": "r²SCAN", "starting_structure": "a calculated one from the Open Quantum Materials Database"}, "values": {"plasma_frequency_eV": 4.69, "rms_fermi_velocity_1e5_m_per_s": 4.67, "resistivity_times_mean_free_path_1e-16_ohm_m2": 12.5, "lowest_plasma_frequency_eV": 4.52, "highest_plasma_frequency_eV": 5.0, "resistivity_times_mean_free_path_along_best_axis_1e-16_ohm_m2": 11.8, "resistivity_times_mean_free_path_along_worst_axis_1e-16_ohm_m2": 12.9}, "ground_state": {"method": "r²SCAN", "program": "dft", "energy_above_hull_meV_per_atom": 63, "magnetic_order": "none"}, "notes_on_the_results": {"notes": ["The plasma frequency is 4.52 eV in the ab plane and 5.00 along c, with a root mean square of 4.69. On their own k-mesh, these sums have 0.58 states per eV and atom at the Fermi level.", "The resistivity times λ is 12.9 × 10⁻¹⁶ Ω m² in the ab plane and 11.8 along c, with a harmonic mean of 12.5."]}, "run_times": {"this_property": ["r²SCAN single point with band energies, 2 runs (8 atoms, 432 k-points): 21 s (bands at 72 k-points) and 33 s (bands at 176 k-points) on 4 vCPUs (AMD EPYC).", "r²SCAN single point with band energies (8 atoms, 432 k-points, bands at 320 k-points): 11 s on 16 vCPUs (AMD EPYC).", "BoltzTraP2, band interpolation and Boltzmann transport, 2 runs (8 atoms, 6 bands): 11 s (72 irreducible k-points) and 11 s (176 irreducible k-points) on 4 vCPUs (AMD EPYC).", "Together these used 8.0 vCPU-minutes."]}}